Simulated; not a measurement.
{"material": "amorphous Si₇₆P₂₄ oxide", "nominal_atomic_percent": {"O": 67.95, "P": 7.69, "Si": 24.36}, "how_its_cells_were_made": "The learned potential PET-MAD-S 1.6 cooled 6 melts of about 102 atoms (starting temperature 4200 to 4500 K) at 92 to 99 K/ps, with its pressure corrected to DFT's, to 45% of their starting temperature, and then to 300 K in a few ps. VASP, in r²SCAN+rVV10 without spin, then relaxed each glass's atoms and volume at 0 K. Springs kept the hot anions from pairing. So fast a quench leaves more disorder than a real glass has, and the composition may really crystallise or unmix.", "cell": "Number 3 of 6. One cell's values scatter about the glass's.", "atoms_in_the_cell": {"O": 70, "P": 8, "Si": 25}, "structure": {"method": "A learned potential's quench, last relaxed in r²SCAN+rVV10 by our DFT code.", "cubic_cell_side_angstrom": 11.331, "positions_angstrom": {"O": [[5.84, 10.3, 8.47], [7.67, 5.96, 2.9], [3.37, 9.4, 8.6], [4.2, 10.9, 6.63], [1.43, 4.72, 9.56], [5.08, 5.21, 10.22], [9.53, 1.21, 3.4], [1.82, 3.06, 4.99], [0.77, 3.6, 7.32], [6.9, 2.78, 6.56], [8.81, 10.33, 0.88], [6.68, 3.25, 11.23], [11.02, 2.87, 9.35], [8.54, 3.4, 8.51], [6.73, 11.08, 10.78], [5.65, 4.89, 4.4], [9.09, 7.28, 9.71], [2.03, 1.52, 2.6], [1.65, 7.63, 6.26], [3.8, 3.34, 3.54], [1.89, 10.26, 1.39], [3.59, 6.49, 1.75], [10.82, 0.59, 0.93], [8.69, 3.39, 1.87], [4.12, 2.8, 10.62], [2.56, 5.29, 6.52], [9.16, 10.31, 4.61], [9.27, 6.6, 0.77], [9.67, 4.92, 10.34], [9.35, 7.95, 5.2], [10.99, 9.46, 0.29], [7.34, 5.79, 10.73], [4.17, 7.24, 6.44], [7.78, 0.85, 5.09], [1.22, 7.69, 1.48], [7.06, 6.96, 5.3], [9.02, 2.37, 10.88], [2.35, 9.89, 5.02], [5.85, 7.1, 0.82], [6.52, 7.69, 9.44], [8.24, 9.75, 9.13], [6.01, 2.47, 4.08], [6.44, 10.26, 1.99], [1.88, 8.6, 10.49], [5.45, 7.25, 3.26], [3.37, 1.0, 4.74], [10.9, 3.46, 3.24], [7.44, 1.24, 1.43], [7.5, 1.0, 8.53], [4.78, 10.25, 4.07], [2.55, 6.95, 8.42], [0.36, 5.15, 5.12], [2.38, 1.04, 11.29], [8.97, 5.75, 6.45], [10.59, 10.09, 2.66], [5.9, 3.14, 8.8], [8.06, 7.96, 7.29], [2.43, 7.54, 3.8], [4.26, 7.55, 10.35], [4.08, 0.15, 1.8], [4.3, 8.86, 1.83], [1.42, 5.32, 2.7], [5.68, 4.05, 2.04], [3.91, 0.59, 9.12], [10.24, 0.95, 5.84], [9.02, 8.23, 2.79], [2.04, 2.31, 8.98], [10.27, 5.99, 3.09], [8.48, 3.32, 4.45], [0.14, 8.65, 4.36]], "P": [[8.8, 6.14, 10.71], [9.3, 0.49, 4.82], [8.47, 7.06, 6.06], [10.33, 10.57, 1.23], [5.3, 3.69, 3.4], [1.04, 3.5, 8.87], [4.81, 7.41, 1.88], [2.85, 6.81, 6.88]], "Si": [[7.9, 2.6, 0.7], [1.62, 8.47, 4.86], [5.45, 3.64, 10.27], [2.09, 6.76, 2.43], [3.05, 8.1, 9.49], [7.11, 10.91, 9.21], [4.91, 10.28, 2.47], [1.21, 9.03, 0.56], [5.7, 6.69, 10.47], [7.22, 2.55, 8.12], [0.07, 4.96, 3.54], [3.67, 10.81, 5.13], [7.94, 8.18, 8.87], [7.37, 11.06, 0.93], [7.31, 2.41, 5.08], [9.54, 3.37, 9.75], [1.39, 4.27, 5.99], [2.5, 0.45, 1.44], [4.3, 10.64, 8.21], [6.52, 6.22, 3.99], [9.94, 9.03, 3.92], [9.43, 2.84, 3.2], [9.02, 6.69, 2.4], [2.69, 2.19, 3.94], [3.14, 1.68, 10.02]]}}, "density": {"method": "The volume that VASP's r²SCAN+rVV10 gave after the learned potential's quench.", "known_error": "It was 4% from the measured density (root mean square) in 45 oxide glasses and dense films.", "g_per_cm3": 2.36}, "thermal_conductivity": {"method": "Calculated by the harmonic theory of Allen and Feldman, in r²SCAN+rVV10 without spin, by our plane-wave PAW DFT code. That relaxed the cell's atoms again at its volume, to 0.003 eV/Å, and found its force constants by perturbation theory, at 500 eV and Γ. They were interpolated to 4×4×4 wavevectors, with the long-ranged forces of the Born charges. A mode's diffusivity sums its couplings to the others by the heat flux, and we gave that sum's delta function a Gaussian's standard deviation of 1.5 meV, which is four spacings of the lower half of the modes. The modes have Bose–Einstein statistics, and the structure is frozen at every temperature. Anharmonicity, the long free paths of sound waves, any electrons' heat and a film's interfaces are left out.", "known_error": "It usually reads low, and it failed its check on films. For about 55 bulk oxide glasses at room temperature, it gave a median 0.8 of the measured value, and 0.65 to 1.1 for eight in ten. About a quarter of those were measured as diffusivities, which we multiplied by our own heat capacities. For 19 oxide and nitride films the median was 0.8 too, but that range was 0.5 to 1.6, and it predicted the changes between one laboratory's films no better than assuming none. In–Zn and In–Ga–Zn oxides read 0.45 to 0.75, and no oxide of Hf or Zr could be checked. Other temperatures are nearly unchecked, and the cold values can be much lower still, as Si₃N₄'s was at 100 K.", "cautions": ["Some of these results are doubtful; see the notes after them."], "at_300_k_w_per_m_k": 1.0, "along_x_y_and_z_at_300_k_w_per_m_k": [0.844, 0.983, 1.18], "by_temperature_w_per_m_k": {"100 K": 0.496, "150 K": 0.691, "200 K": 0.828, "250 K": 0.927, "300 K": 1.0, "400 K": 1.1, "500 K": 1.16, "600 K": 1.21}, "notes_on_the_results": {"cautions": ["In this cell, some interpolated modes away from Γ are imaginary, and are left out."]}}, "dielectric_response": {"method": "Perturbation theory in r²SCAN+rVV10 by our DFT code, on a shifted 2×2×2 mesh, with the ions' part from the harmonic modes at Γ. One soft mode can dominate that part in a cell.", "known_error": "These weren't themselves checked against measurements. In 356 oxide cells both constants were a median 2% above those of a method in VASP, whose static constant erred by about 25% against measured oxides. That one was 1.6 to 1.8 times too high for five of nine films with much La or Zr, and only 0.4 to 0.6 of the four highest measured constants, those of Nb₂O₅, SrTa₂O₆, LaLuO₃ and a bismuth borate.", "electronic_dielectric_constant": 2.23, "static_dielectric_constant": 4.56, "mean_born_charges_e": {"O": -1.59, "P": 3.44, "Si": 3.36}}, "run_times": ["r²SCAN+rVV10 relaxation, perturbation theory with a field and Allen–Feldman sums in our DFT code (103 atoms): 467 s on 16 vCPUs (AMD EPYC)."]}